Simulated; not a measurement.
{"formula": "Sc4Ni2RhGa", "space_group": "R-3m", "property": "plasma frequency and Fermi velocity", "method": {"name": "r²SCAN", "program": "The DFT code and BoltzTraP2 26.3.1", "known_error": "In our tests on 28 metals, its plasma frequencies missed the measured ones by 13% in the median and were mostly too high, most of all in the magnets Fe and FeSn, at 1.7 and 2.6 times the measured."}, "notes": ["BoltzTraP2 interpolated the bands from 1248 irreducible k-points. The sums over the Fermi surface are at 300 K, without spin–orbit coupling. The plasma frequency is Drude's, unscreened. All electrons are taken to have one mean free path λ, which isn't calculated. Correlations that make electrons heavier are left out.", "These are the figures of the magnetic order that is given, and can change much with that order."], "caution": "The crystal's structure or ground state is in some doubt; see the notes after the results.", "values": {"plasma_frequency_eV": 2.73, "rms_fermi_velocity_1e5_m_per_s": 3.44, "resistivity_times_mean_free_path_1e-16_ohm_m2": 25.0, "lowest_plasma_frequency_eV": 2.66, "highest_plasma_frequency_eV": 2.87, "resistivity_times_mean_free_path_along_best_axis_1e-16_ohm_m2": 24.1, "resistivity_times_mean_free_path_along_worst_axis_1e-16_ohm_m2": 25.4}, "structure": {"cell": {"a": 4.546, "c": 22.371}, "sites": [["Sc", "6c", 0, 0, 0.1217], ["Sc", "6c", 0, 0, 0.3726], ["Ni", "6c", 0, 0, 0.2485], ["Rh", "3a", 0, 0, 0], ["Ga", "3b", 0, 0, 0.5]], "relaxed_in": "r²SCAN", "starting_structure": "a calculated one from the Alexandria database"}, "ground_state": {"method": "r²SCAN", "program": "dft", "energy_above_hull_meV_per_atom": 31, "magnetic_order": "antiferromagnetic"}, "notes_on_the_results": {"notes": ["The plasma frequency is 2.66 eV in the ab plane and 2.87 along c, with a root mean square of 2.73. On their own k-mesh, these sums have 0.40 states per eV and atom at the Fermi level.", "The resistivity times λ is 25.4 × 10⁻¹⁶ Ω m² in the ab plane and 24.1 along c, with a harmonic mean of 25.0.", "The remaining notes are on the crystal's structure and ground state.", "Only some starts reach its moments, and DFT often gives such a metal moments that the real one lacks, so this one's may not be real."]}, "run_times": {"this_property": ["r²SCAN single point with band energies, 8 runs (8 atoms, 864 k-points, spin-polarised): from 20 s (bands at 396 k-points) to 48 s (bands at 320 k-points) on 16 vCPUs (AMD EPYC), summing to 4.8 min.", "BoltzTraP2, band interpolation and Boltzmann transport, 4 runs (8 atoms): from 5 s (8 bands, 58 irreducible k-points) to 15 s (10 bands, 1,248 irreducible k-points) on 4 vCPUs (AMD EPYC), summing to 31 s.", "Together these used 80 vCPU-minutes."]}}